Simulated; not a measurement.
{"formula": "KAcTe2", "space_group": "R-3m", "property": "refractive index and optical absorption", "method": {"name": "r²SCAN with spin–orbit coupling, by independent particles, with the shift that would give HSE06's gap without the coupling, and without excitons, local fields or phonons", "program": "dft", "known_error": "In our tests it missed 15 measured gaps of compounds of Tl, Pb or Bi by 0.4 eV on average, mostly too low, and eight refractive indices were 4% too high."}, "notes": ["Each transition is smeared by 0.1 eV, which limits how well an onset is placed.", "The onsets share the error of HSE06's gap. In our tests on 150 semiconductors to which it gave 1 to 4 eV, HSE06 missed the measured gap by 0.3 eV on average, and was up to about 1 eV too narrow in ionic ones.", "The remaining notes are on the crystal's structure and ground state.", "The gap in r²SCAN+rVV10 is typically 20 to 30% too narrow, by our tests.", "With spin–orbit coupling a gap in r²SCAN+rVV10 is usually too narrow, so it needn't be nearer the real one than the gap without."], "values": {"refractive_index_at_long_wavelengths": 2.34, "electronic_permittivity": 5.46, "refractive_index_at_589_nm": 2.56, "refractive_index_at_589_nm_by_polarisation": {"across c": 2.62, "along c": 2.43}, "birefringence_at_long_wavelengths": 0.12, "birefringence_at_589_nm": 0.188, "abbe_number": null, "onset_of_direct_absorption_at_1_per_μm_eV": 2.7, "onset_above_band_gap_eV": 0.47, "onset_of_direct_absorption_at_10_per_μm_eV": 2.95, "direct_absorption_at_589_nm_per_μm": 0, "efficiency_of_an_ideal_solar_cell_0.5_μm_thick_by_direct_absorption_percent": 6.9}, "structure": {"cell": {"a": 4.819, "c": 24.303}, "sites": [["K", "3a", 0, 0, 0], ["Ac", "3b", 0, 0, 0.5], ["Te", "6c", 0, 0, 0.2426]], "relaxed_in": "r²SCAN+rVV10", "starting_structure": "a calculated one from the Alexandria database"}, "ground_state": {"method": "r²SCAN+rVV10", "program": "dft", "energy_above_hull_meV_per_atom": 0, "magnetic_order": "none"}, "notes_on_the_results": {"notes": ["Every transition is moved up by 0.36 eV, which without the coupling would make the least direct gap 2.97 eV, as in HSE06. The coupling narrows r²SCAN's least direct gap by 0.27 eV, to 2.34 eV, which the shift makes 2.70 eV. It narrows r²SCAN's band gap by 0.27 eV, and the same change turns the 2.51 eV in HSE06 into 2.23 eV.", "Up to 10 eV, the mean ε₂, smoothed by 0.1 eV, has peaks of 5.3 at 3.5 eV and 9.0 at 6.0 eV.", "The mean index rises by 0.2665 from 656 to 486 nm, for an Abbe number of 5.8, which doesn't count, since the crystal absorbs at or near those wavelengths.", "Sunlight (AM1.5G) offers 10.0 mA/cm² above the band gap of 2.23 eV, of which a film 500 nm thick on a mirror, with no reflection at its front, absorbs 3.9 by direct transitions. With only the radiative loss of a perfect absorber with that gap, a film's efficiency would be 6.9%. With so indirect a gap a real film also absorbs with a phonon's help, as silicon does, and could be far more efficient.", "Without the coupling, by the same functional and shift, absorption would reach 1 per μm at 2.97 eV, which is 0.46 eV above its band gap of 2.51 eV; the index at 589 nm would be 2.53; a film's efficiency would be 4.0%."]}, "run_times": {"this_property": ["r²SCAN single point, 2 runs (4 atoms): 4 s (64 k-points) and 7 s (256 k-points) on 4 vCPUs (AMD EPYC).", "r²SCAN single point with band energies, 2 runs (4 atoms, 64 k-points): 5 s (bands at 13 k-points) and 7 s (bands at 48 k-points) on 4 vCPUs (AMD EPYC).", "HSE06 single point with band energies (4 atoms, 64 k-points, bands at 2 k-points): 15 s on 16 vCPUs (AMD EPYC).", "r²SCAN+SOC single point with band energies (4 atoms, 64 k-points, with a search for the band edges over many further k-points): 27 s on 16 vCPUs (AMD EPYC).", "r²SCAN+SOC single point with independent-particle optics (4 atoms, 108 k-points, 13,500-point k-mesh for the optics, 80 empty bands): 20 min on 32 vCPUs (Intel Xeon).", "r²SCAN single point with independent-particle optics (4 atoms, 108 k-points, 13,500-point k-mesh for the optics, 40 empty bands): 96 s on 16 vCPUs (AMD EPYC).", "r²SCAN single point with independent-particle optics (4 atoms, 108 k-points, 40 empty bands, k·p interpolation between the k-points): 2.2 min on 4 vCPUs (AMD EPYC).", "Together these used 12 vCPU-hours."]}}